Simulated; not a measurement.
{"formula": "Ca2LaN", "space_group": "P4/nmm", "property": "optical response and colour of a metal", "method": {"name": "r²SCAN+rVV10", "program": "dft", "known_error": "In our tests on 21 metals, its reflectance near 633 nm missed the measured one by 4 percentage points in the median, but by 19 to 28 in copper, TiN and AuAl₂, and in an earlier test by 38 in VN."}, "notes": ["The spectrum is that of independent particles, without local fields or spin–orbit coupling. The free electrons' damping isn't calculated, but taken as 0.1 eV. The transitions between bands are smeared by 0.1 eV, and their lifetimes, which would smooth peaks and dips, are left out.", "A reflectance is a flat surface's at normal incidence, and the colour is that of its mirror reflection in daylight. They and ε are means over polarisations. The film is free-standing and has that mean ε, and the sunlight is AM1.5G. The sphere is far smaller than the wavelength, and a value for a range is a mean over photon energy. The dip is the lowest clear local minimum from 390 to 750 nm, and its place is only rough.", "These are the figures of the magnetic order that is given, and can change much with that order. The plasma energy and colour can be far off if the moments are false. r²SCAN+rVV10 misplaces the f levels of La, so the transitions from or to them are unreliable.", "The lowest plasmon is taken as the first energy at which ε₁ rises through zero with an ε₂ under 2, or under 5 if that zero is sharp. The strongest peak of energy loss can lie far higher. Over 8 eV ε₁ often grazes zero, so the plasmon can be many eV wide, and another zero could have counted. Its energy hasn't been tested against measurement."], "caution": "The crystal's structure or ground state is in some doubt; see the notes after the results.", "values": {"unscreened_plasma_energy_of_free_electrons_eV": 2.97, "least_unscreened_plasma_energy_over_polarisations_eV": 1.4, "polarisation_of_plasmon_and_onset": "across c", "lowest_plasmon_eV": 10.49, "interband_onset_eV": null, "reflectance_percent": {"450 nm": 17, "550 nm": 51, "633 nm": 65, "650 nm": 65}, "permittivity_at_633_nm": {"ε1": -6.3, "ε2": 5.0}, "dip_in_reflectance": {"wavelength_nm": 440, "reflectance_percent": 16}, "interband_ε2": {"0.5 eV": 49, "0.75 eV": 22, "1 eV": 16, "1.25 eV": 13, "1.5 eV": 11, "2 eV": 4.2, "3 eV": 3.2, "5 eV": 3.6}, "plasmonic_quality_−ε1/ε2_at_633_nm": 1.3, "colour_CIELAB": {"L*": 76, "a*": 1, "b*": 41, "C*": 41}, "sunlight_absorbed_by_an_opaque_piece_percent": 44, "daylight_through_a_10_nm_film_percent": 69, "width_of_hyperbolic_range_eV": 0.0, "absorption_of_a_small_sphere_in_water_um2_per_um3": {"400 to 700 nm": 45, "700 to 1350 nm": 11}, "mean_interband_ε2_from_800_to_2500_nm": 19}, "structure": {"origin_choice": 2, "cell": {"a": 3.808, "c": 15.932}, "sites": [["Ca", "2c", 0.25, 0.25, 0.0904], ["Ca", "2c", 0.25, 0.25, 0.7317], ["La", "2c", 0.25, 0.25, 0.425], ["N", "2c", 0.25, 0.25, 0.5789]], "relaxed_in": "r²SCAN+rVV10", "starting_structure": "a calculated one from the Alexandria database"}, "ground_state": {"method": "r²SCAN+rVV10", "program": "dft", "energy_above_hull_meV_per_atom": 40, "magnetic_order": "ferromagnetic", "kind_of_order_is_decided_in_this_method": false}, "notes_on_the_results": {"notes": ["The free electrons' plasma energy is 2.97 eV (3.5 across c and 1.4 along c). The plasmon is given for light polarised across c, where the crystal conducts best. That polarisation's ε₁ first rises through zero at 2.66 eV, but with an ε₂ of 2.0 that is too damped to count as a plasmon. With such a loss a zero counts only if its width is under a fifth of its energy, and this one's width is 0.77 eV. The lowest zero that is sharp, or has little loss, is the plasmon at 10.49 eV.", "Up to 8 eV, the mean ε₂ of the transitions between bands has local peaks of 3.6 at 3.3 eV and 4.5 at 6.1 eV. For light polarised across c, the ε₂ of the transitions between bands is already over 1 at 0.3 eV, the lowest energy that is looked at, so no onset is given. A clear window, in which it stays under 1 just above the plasmon, is looked for only where the plasmon lies under 5 eV.", "At 633 nm, depending on the polarisation, it reflects 62% across c and 71% along c, a contrast of 9 points.", "Between 0.5 and 5 eV, a small sphere of it in water absorbs with its most prominent peak at 2.20 eV, where its cross-section for each volume is 68 μm² per μm³ and ε is −2.5 + 2.5i for the polarisation that absorbs most. The sphere's plasmon needs ε₁ near −3.5 and a small ε₂.", "From 0.3 eV, the lowest energy that is looked at, to 1.11 eV, ε₁ is negative for one polarisation and positive for another, and that is the widest of several such stretches. But to count as hyperbolic it has to be larger in size than ε₂ in both, and no such range is 0.05 eV wide. Within that stretch it comes nearest at 0.30 eV, where ε is −97 + 127i across c and 28 + 53i along c.", "The remaining notes are on the crystal's structure and ground state.", "The magnetic order is undecided, since a rougher run with opposed spins, which are slight within the atomic spheres, ended near or below parallel spins and wasn't followed up. DFT often gives a metal weak moments that the real one lacks, so this one's may not be real."]}, "run_times": {"this_property": ["r²SCAN+rVV10 single point with independent-particle optics (8 atoms, 392 k-points, 145 bands, k·p interpolation between the k-points, spin-polarised): 82 s on 16 vCPUs (AMD EPYC)."]}}